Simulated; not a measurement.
{"property": "formation energy and charge levels of a defect in a 2D semiconductor or insulator", "host": "monolayer InSe (GaSe type)", "formula": "InSe", "defect": "an adatom of K", "symbol": "K_ad", "series": ["Adatoms on monolayer InSe, with what is put in changing", "Monolayers with K as an adatom, with the host changing"], "method": "Plane-wave PAW DFT in our DFT code, on a free-standing monolayer that repeats only in its plane, with no symmetry and no vibrations. r²SCAN+rVV10 made 84 rough relaxations in a cell of 36 sites at one k-point, from different sites, remade bonds, random moves and net spins, and from the lowest neutral shapes among 120 relaxations in the learned potential PET-MAD and in another. r²SCAN+rVV10 relaxed the lowest few at each charge in the main cell of 144 sites at Γ, and HSE06, which has no dispersion here, relaxed the lowest few of those, and each charge's shape at the next. r²SCAN+rVV10 also tried HSE06's lowest. rev-vdW-DF2 relaxed only r²SCAN+rVV10's lowest, or failing that HSE06's. Each of these three functionals has its own lattice, which is held. Forces were brought under 0.025 eV/Å. The charges from −2 to +2 were tried. The screened hybrid is a single point on HSE06's structure. It is r²SCAN with a share of exact exchange that follows the sheet's calculated screening, from 14% at short range to 100% at long range. Spin–orbit coupling is only in the values that name it, which are single points with any moment along the normal. Each listed charge's lowest state in the main cell was tested by our DFT code's search for lower electronic states. A charged cell is corrected to a lone defect by our own form of the dielectric-slab correction (after Komsa and others, Phys. Rev. X 4, 031044), with r²SCAN+rVV10's static polarisabilities and the far atoms' potentials.", "lab_check_and_known_error": "This kind missed its lab check for levels, sites and ionisation energies, and passed it for the type of doping. The levels were measured by tunnelling in Mo and W dichalcogenides on substrates, while these sheets are free, and are themselves uncertain by 0.1 to 0.35 eV. With spin–orbit shifts added, HSE06's one-electron levels missed 21 measured depths by 0.30 eV on average (14% of the gap, against a mark of 10%), mostly by being shallower, and ordered 87% of clearly different pairs rightly. Its charge transition levels missed 12 by 0.29 eV (15%), the screened hybrid's by 0.27 (14%), and both ordered only 55% rightly. HSE06 had the measured type of doping in 24 of 26 cases, and the site, shape or spin in 10 of 14, some of them measured on thicker crystals, and two hosts' ionisation energies missed by 3% on average. Before doubtful measurements were set aside those were 25 of 29, 10 of 15 and, for three hosts, 6%. No formation energy was checked against a measurement. In r²SCAN+rVV10, and mostly in Mo and W dichalcogenides, a cell about twice as large moved formation energies and levels by 0.02 eV on average (under 1% of the mean energy or gap), though a shallow carrier's can move by 0.2. In that functional VASP repeated 49 formation energies to 0.02 eV on average (0.7% of their mean size), and 99 levels to under 0.01 eV (0.3% of the gap). In 59 cases from across this kind, a search with three times the starts found an HSE06 state that was over 0.1 eV lower (4% of a typical gap) at 10 of 195 charges, by up to 0.85 eV, though at none in a Mo or W dichalcogenide.", "definitions": "A defect counts as named while its guests stay near their sites and no other atom leaves its own by most of a bond. Other defects of the same atoms, such as swaps, weren't searched in full. Charge transition levels are thermodynamic, between the lowest shapes and spins found at each charge, and include the weakly screened energy of charging a sheet in vacuum. Of the band gaps, only the screened hybrid's and G₀W₀'s have that energy too, so a level just beyond another method's edge (a negative depth) can be inside a free sheet's gap. The screened hybrid's depths can be a few tenths of an eV too large, as its gap is mostly wider than G₀W₀'s and lacks spin–orbit coupling. A substrate or a dielectric would narrow the gap, and make donors and acceptors shallower. A carrier spreads over the cell if its mean weight on the outer half of the atoms is over 60% of that on all. A charge that is only such a carrier isn't counted, and a method that doesn't hold a charge has no value for its levels. A defect that is positive at mid-gap acts as a donor, and one that is negative as an acceptor, while a neutral one may still be a deep trap. There two charges are given where a level lies within 0.1 eV, and a neutral defect's spread carrier counts as given up. The screening length is 2π times the in-plane polarisability. One-electron levels are Kohn–Sham eigenvalues above that method's valence band, aligned by the far atoms with no charge correction. They're among the ten bands on either side of the last filled one, less those that spread over the cell. Without spin or spin–orbit coupling each holds two electrons. HSE06's solid reservoirs have r²SCAN+rVV10's cells, which are scaled to its own minimum unless they hold layers, chains or molecules. In a limit that is rich in one of the host's elements, the monolayer sets the other's, and no further compound is considered. A method in which the monolayer is unstable against its elements has no such limits. Heights count from the bent sheet, and nearest atoms are in Å from the defect's middle, with z along the normal. Moments are Hirshfeld's. A small v is a vacancy.", "notes": ["At the charge +2, r²SCAN+rVV10 didn't hold a further hole at the defect.", "At the charge -2, r²SCAN+rVV10 didn't hold a further electron at the defect."], "host_values": {"lattice_constants_Å": {"HSE06": [4.039], "r²SCAN+rVV10": [4.007], "rev-vdW-DF2": [4.049]}, "bonds_in_HSE06_Å": {"In–Se": [2.65], "In–In": [2.8]}, "band_gap_eV": {"HSE06": 2.27, "screened hybrid": 3.18, "r²SCAN+rVV10": 2.07, "rev-vdW-DF2": 1.46, "r²SCAN+rVV10 with spin–orbit coupling": 2.05, "G₀W₀ from r²SCAN, on HSE06's structure": 3.02}, "valence_band_from_the_vacuum_eV": {"HSE06": -6.43, "screened hybrid": -6.95, "r²SCAN+rVV10": -6.27, "rev-vdW-DF2": -6.16, "r²SCAN+rVV10 with spin–orbit coupling": -6.24}, "static_screening_length_in_r²SCAN+rVV10_Å": 40.1, "carriers_trapped_by_the_perfect_sheet": {"about": "In the same cells and methods, the sheet with no defect was searched for a pair of holes or of electrons that traps itself, from joined atoms and broken bonds, and in HSE06 for a single carrier, from a few distortions. A positive depth means that they are lower trapped than in the band, and a negative one that the state is metastable. No barrier to trapping was calculated, and none of this was checked against a measurement.", "states": [{"carriers": "a hole", "structure_in_HSE06": "No bond is made or broken. The largest moment is 0.09 μB, on Se.", "transition": "(+1/0)", "above_the_valence_band_eV": {"HSE06": -0.24, "screened hybrid": 0.2}}, {"carriers": "two holes", "structure_in_HSE06": "One In lies 1.09 Å outwards from a site of In, with 3 Se at 2.52 Å. One In lies 1.09 Å outwards from a site of In, with 3 Se at 2.52 Å. Those two sites are 2.80 Å apart, one above the other.", "transition": "(+2/0)", "above_the_valence_band_eV": {"HSE06": -0.41, "screened hybrid": -0.05, "r²SCAN+rVV10": -0.74}}]}, "formation_energy_eV_per_formula_unit": {"HSE06": -1.29, "r²SCAN+rVV10": -1.2, "rev-vdW-DF2": -0.89}}, "formation_energy_when_neutral_eV": {"caution": "Some of these results are doubtful; see the notes after them.", "from bcc K": {"HSE06": -0.85, "r²SCAN+rVV10": -1.03, "rev-vdW-DF2": -1.28}, "notes_on_the_results": {"caution": ["A carrier spreads over the cell, so this value depends on the cell's size. In r²SCAN+rVV10 it moves by +0.33 eV from Γ to the zone's boundary."]}}, "energy_released_as_the_free_neutral_atom_joins_the_sheet_eV": {"HSE06": 1.69, "r²SCAN+rVV10": 1.94, "rev-vdW-DF2": 2.1}, "charge_with_the_Fermi_level_at_mid_gap": {"HSE06": "+1", "screened hybrid": "+1", "r²SCAN+rVV10": "+1", "rev-vdW-DF2": "+1"}, "charges_stable_within_the_gap": {"HSE06": [1, 0], "screened hybrid": [1, 0]}, "charge_transition_levels": [{"transition": "(+1/0)", "caution": "Some of these results are doubtful; see the notes after them.", "from_the_vacuum_eV": {"HSE06": -4.52, "screened hybrid": -4.49, "r²SCAN+rVV10": -4.54, "rev-vdW-DF2": -5.03, "r²SCAN+rVV10 with spin–orbit coupling": -4.53}, "above_the_valence_band_eV": {"HSE06": 1.91, "screened hybrid": 2.46, "r²SCAN+rVV10": 1.73, "rev-vdW-DF2": 1.13, "r²SCAN+rVV10 with spin–orbit coupling": 1.71}, "below_the_conduction_band_eV": {"HSE06": 0.36, "screened hybrid": 0.72, "r²SCAN+rVV10": 0.34, "rev-vdW-DF2": 0.33, "r²SCAN+rVV10 with spin–orbit coupling": 0.34}, "notes_on_the_results": {"caution": ["A carrier spreads over the cell, so this is a shallow, band-like level whose depth is mostly set by the cell's size, above all in the screened hybrid. In r²SCAN+rVV10 it moves by +0.33 eV from Γ to the zone's boundary."]}}, {"transition": "(0/-1)", "caution": "Some of these results are doubtful; see the notes after them.", "from_the_vacuum_eV": {"HSE06": -3.54, "screened hybrid": -3.64, "r²SCAN+rVV10": -3.6, "r²SCAN+rVV10 with spin–orbit coupling": -3.6}, "above_the_valence_band_eV": {"HSE06": 2.9, "screened hybrid": 3.3, "r²SCAN+rVV10": 2.67, "r²SCAN+rVV10 with spin–orbit coupling": 2.64}, "below_the_conduction_band_eV": {"HSE06": -0.63, "screened hybrid": -0.13, "r²SCAN+rVV10": -0.6, "r²SCAN+rVV10 with spin–orbit coupling": -0.59}, "notes_on_the_results": {"caution": ["A carrier spreads over the cell at one of the two charges, so this value depends on the cell's size. In r²SCAN+rVV10 it moves by -0.30 eV from Γ to the zone's boundary. At the charge -1 the carrier is lower when spread over the cell in HSE06, where a higher state that holds it is counted."]}}], "agreement_of_the_methods": "HSE06, r²SCAN+rVV10 and rev-vdW-DF2 agree on the sign of the formation energy from the elements, and span 0.43 eV, or 34% of the largest. HSE06, screened hybrid, r²SCAN+rVV10 and rev-vdW-DF2 agree on its charge at mid-gap. From the vacuum, the 4 functionals' (+1/0) levels span 0.54 eV, or 24% of HSE06's gap. From the vacuum, the 3 functionals' (0/-1) levels span 0.10 eV, or 4% of HSE06's gap.", "states": [{"charge": 1, "method": "HSE06", "net_spin_μB": 0, "structure": "One K lies 2.41 Å beyond the sheet's outer plane of atoms, in a hollow, with 3 Se at 3.36 Å.", "Bader_charges_e": ["K +0.90"], "one_electron_levels_in_the_gap_eV": {"HSE06": [], "r²SCAN+rVV10 with spin–orbit coupling": []}, "charge_correction_eV": 0.87, "nearest_atoms": ["K 0.00 0.00 5.00", "Se -0.01 -2.30 2.56", "Se 2.00 1.17 2.56", "Se -2.02 1.17 2.56", "In 2.04 -1.17 1.29", "In -2.06 -1.17 1.29", "In -0.01 2.38 1.29"], "next_states_found": [{"higher_by_eV": {"HSE06": 0.02}, "net_spin_μB": 0, "structure": "One K lies 2.47 Å beyond the sheet's outer plane of atoms, in line with a site of In along the normal, with 3 Se at 3.38 (×2) and 3.40 Å and 1 In at 3.85 Å."}]}, {"charge": 0, "method": "HSE06", "net_spin_μB": 1, "structure": "One K lies 2.31 Å beyond the sheet's outer plane of atoms, in a hollow, with 3 Se at 3.29 Å.", "Bader_charges_e": ["K +0.89"], "electrons_spread_over_the_cell": 1, "one_electron_levels_in_the_gap_eV": {"HSE06": [], "r²SCAN+rVV10 with spin–orbit coupling": []}, "nearest_atoms": ["K 0.00 0.00 4.88", "Se -0.01 -2.31 2.54", "Se 2.00 1.17 2.55", "Se -2.02 1.17 2.55", "In 2.05 -1.18 1.28", "In -2.06 -1.18 1.28", "In -0.01 2.38 1.28"], "next_states_found": [{"higher_by_eV": {"HSE06": 0.02}, "net_spin_μB": 1, "structure": "One K lies 2.38 Å beyond the sheet's outer plane of atoms, in line with a site of In along the normal, with 3 Se at 3.33 (×2) and 3.34 Å and 1 In at 3.77 Å."}]}, {"charge": -1, "method": "HSE06", "net_spin_μB": 0, "structure": "One K lies 2.34 Å beyond the sheet's outer plane of atoms, in a hollow, with 3 Se at 3.17, 3.20 and 3.26 Å and 1 In at 3.89 Å. Of the host's atoms, these have drawn together: In–In from 4.04 to 2.92 Å. Of the host's atoms, these have drawn apart: In–Se from 2.65 to 3.25 Å and In–Se from 2.65 to 3.62 Å.", "Bader_charges_e": ["K +0.86"], "one_electron_levels_in_the_gap_eV": {"HSE06": ["0.05: filled, 66% on Se, 34% on In", "0.14: filled, 64% on Se, 35% on In", "1.40: filled, 55% on In, 44% on Se"], "r²SCAN+rVV10 with spin–orbit coupling": ["0.07 (×2): filled", "0.14 (×2): filled", "1.42 (×2): filled"]}, "charge_correction_eV": 0.54, "nearest_atoms": ["K 0.00 0.00 5.05", "Se 1.97 0.05 2.57", "Se -0.25 -2.81 3.54", "Se -2.15 0.27 2.61", "In 0.01 1.27 1.38"], "next_states_found": [{"higher_by_eV": {"HSE06": 0.11}, "net_spin_μB": 0, "structure": "One K lies 2.17 Å beyond the sheet's outer plane of atoms, in a hollow, with 3 Se at 3.18 and 3.26 (×2) Å. The sheet bends by 0.3 Å across the cell."}]}], "lowest_neutral_shapes_of_the_search": [{"method": "r²SCAN+rVV10, roughly, in the small cell", "above_the_lowest_eV": 0.0, "net_spin_μB": 1, "structure": "One K lies 2.20 Å beyond the sheet's outer plane of atoms, in a hollow, with 3 Se at 3.23 (×2) and 3.24 Å."}, {"method": "r²SCAN+rVV10, roughly, in the small cell", "above_the_lowest_eV": 0.07, "net_spin_μB": 1, "structure": "One K lies 2.28 Å beyond the sheet's outer plane of atoms, in line with a site of In along the normal, with 3 Se at 3.26 Å and 1 In at 3.66 Å."}, {"method": "r²SCAN+rVV10, roughly, in the small cell", "above_the_lowest_eV": 0.08, "net_spin_μB": 1, "structure": "One K lies 2.26 Å beyond the sheet's outer plane of atoms, in a hollow, with 3 Se at 3.20 and 3.24 (×2) Å."}, {"method": "r²SCAN+rVV10, roughly, in the small cell", "above_the_lowest_eV": 0.11, "net_spin_μB": 1, "structure": "One K lies 2.30 Å beyond the sheet's outer plane of atoms, in line with a site of In along the normal, with 3 Se at 3.25 Å and 1 In at 3.70 Å."}], "run_times": ["r²SCAN+rVV10 single point in our DFT code (36 atoms): 12 s on 4 vCPUs (AMD EPYC).", "r²SCAN+rVV10 rough relaxations of the search, up to eight in turn, in our DFT code, 16 runs (37 atoms): 153 to 13,902 s each on 4 vCPUs (AMD EPYC, Intel Xeon).", "relaxations with a learned potential, and not DFT (37 atoms): 10 s on one shared H100.", "relaxations with the learned potential PET-MAD, and not DFT (37 atoms): 105 s on 16 vCPUs (AMD EPYC).", "r²SCAN+rVV10 single point in our DFT code, 5 runs (144 to 145 atoms): 79 to 234 s each on 16 vCPUs (AMD EPYC, Intel Xeon).", "r²SCAN+rVV10 relaxation in our DFT code, 11 runs (145 atoms): 171 to 2,018 s each on 16 vCPUs (AMD EPYC, Intel Xeon, Intel Xeon 6975P-C).", "r²SCAN+rVV10 relaxation in our DFT code, in which at least one calculation stopped for want of memory, 2 runs (145 atoms): 237 to 422 s each on 16 vCPUs (AMD EPYC).", "r²SCAN+rVV10 relaxation in our DFT code, 2 runs (145 atoms): 18 to 23 s each on one H200.", "HSE06 single point in our DFT code (144 atoms): 15 s on one H200.", "HSE06 relaxation in our DFT code, 12 runs (145 atoms): 15 to 34 s each on one H200.", "HSE06 search for a lower electronic state in our DFT code, 3 runs (145 atoms): 48 to 56 s each on one H200.", "HSE06 search for a lower electronic state in our DFT code, in which at least one calculation stopped for want of memory, 3 runs (145 atoms): 750 to 2,109 s each on 16 vCPUs (AMD EPYC, AMD EPYC 9755).", "HSE06 search for a lower electronic state in our DFT code, 3 runs (145 atoms): 47 to 58 s each on one H100.", "r²SCAN+rVV10 search for a lower electronic state in our DFT code, 6 runs (145 atoms): 243 to 444 s each on 16 vCPUs (AMD EPYC, Intel Xeon 6975P-C).", "screened hybrid single point in our DFT code (144 atoms): 53 s on one H200.", "screened hybrid single point with a search for a lower electronic state in our DFT code, 3 runs (145 atoms): 71 to 171 s each on one H200.", "rev-vdW-DF2 single point in our DFT code (144 atoms): 48 s on 16 vCPUs (AMD EPYC).", "rev-vdW-DF2 relaxation with a search for a lower electronic state in our DFT code, 3 runs (145 atoms): 94 to 622 s each on 16 vCPUs (AMD EPYC).", "r²SCAN+rVV10 spin–orbit single point in our DFT code (144 atoms): 18 s on one H200.", "r²SCAN+rVV10 spin–orbit single point with a search for a lower electronic state in our DFT code, 3 runs (145 atoms): 16 to 58 s each on one H200."]}